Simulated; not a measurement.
{"formula": "Nb3IBr7", "space_group": "P3m1", "property": "relaxed structure and formation energy", "method": {"name": "r²SCAN+rVV10", "program": "dft", "known_error": "On layered crystals in our tests, it missed measured formation enthalpies by 0.08 eV per atom and volumes by 1.9% on average. Its competing phases and elements may have used any of our builds. Put on one zero, their energies agreed within 0.13 meV per atom in nine of ten, but about one magnetic run in fifty ended in another state."}, "notes": ["A learned potential took the relaxation's first steps, and DFT finished it. No distortion of lower symmetry was looked for, except any that an order of spins or orbitals brings, so the crystal may be unstable against one.", "The values with spin–orbit coupling rest on a further run, with no atom moved and the spins started along c. All the others leave it out.", "The hull is built from a list of measured and predicted phases of these elements, in the same method. Most of those were relaxed by a learned potential and then loosely by DFT, which in a few left the potential's cell as it was.", "In our tests the cohesive energies of 22 transition metals missed by 0.4 eV per atom on average, and a compound carries its elements' errors in proportion.", "A label such as Br1 counts that element's sites, in the structure's order.", "The formation energy is relative to bcc Nb, solid I₂ and solid Br₂.", "Our list of phases has no other structure of this formula, so none was compared.", "Its gap is called direct or indirect in the zone of the magnetic cell, which is twice as large as the crystal's primitive cell and folds its bands.", "r²SCAN+rVV10 can choose the wrong magnetic order, or give one to a crystal that really has none."], "caution": "Some of these results are doubtful; see the notes after them.", "structure": {"cell": {"a": 7.139, "c": 6.912}, "sites": [["Nb", "3d", 0.1351, 0.8649, 0], ["I", "1a", 0, 0, 0.3127], ["Br", "1b", "1/3", "2/3", 0.7925], ["Br", "3d", 0.502, 0.498, 0.2053], ["Br", "3d", 0.8324, 0.1676, 0.7484]], "relaxed_in": "r²SCAN+rVV10", "before_relaxation": {"source": "a calculated one from the Alexandria database", "space_group": "P3m1", "cell": {"a": 7.221, "c": 7.433}, "sites": [["Nb", "3d", 0.1353, 0.8647, 0], ["I", "1a", 0, 0, 0.2932], ["Br", "1b", "1/3", "2/3", 0.8081], ["Br", "3d", 0.5018, 0.4982, 0.1897], ["Br", "3d", 0.8353, 0.1647, 0.7625]]}}, "values": {"formation_energy_eV_per_atom": -1.055, "energy_above_hull_meV_per_atom": 10, "cohesive_energy_eV_per_atom": 3.98, "band_gap_eV": 0.57, "gap_is_direct": false, "least_direct_gap_eV": 0.64, "density_g_per_cm3": 5.25, "volume_Å3_per_atom": 27.74, "magnetic_order": "antiferromagnetic", "kind_of_order_is_decided_in_this_method": true, "net_moment_μB_per_formula_unit": 0.0, "formation_energy_with_spin_orbit_eV_per_atom": -1.05, "band_gap_with_spin_orbit_eV": 0.56, "dimensions_of_bonding": 2, "is_polar": true, "nearest_neighbours_Å": {"Nb–Br": 2.58, "Nb–I": 2.73}, "neighbours": {"Nb": "5 Br (2 at 2.58, 2 at 2.69 and 1 at 2.84 Å), 1 I at 2.73 Å and 2 Nb at 2.89 Å [NbBr₅I octahedron, uneven bonds, angles 79 to 113°]", "I": "3 Nb at 2.73 Å", "Br1": "3 Nb at 2.84 Å", "Br2": "2 Nb at 2.69 Å (104° apart)", "Br3": "2 Nb at 2.58 Å (68° apart)"}, "lowest_mixture_of_other_formulas": [{"formula": "Nb3Br8", "space_group": "R-3m", "share_of_atoms": 0.875, "formation_energy_eV_per_atom": -1.123, "structure_is_from": "the Materials Project"}, {"formula": "Nb3I8", "space_group": "R-3m", "share_of_atoms": 0.125, "formation_energy_eV_per_atom": -0.658, "structure_is_from": "the Materials Project"}], "energy_above_that_mixture_meV_per_atom": 10}, "notes_on_the_results": {"notes": ["Through its 1 I and 5 Br, Nb shares edges with 4 Nb.", "The strongest bonds, judged by their lengths, form layers, and the shortest contact between those is I–Br at 3.66 Å.", "Where a spin is spread over several atoms, as here, the gap in r²SCAN+rVV10 was typically about half of HSE06's in our tests."]}, "run_times": {"relaxation_and_ground_state": ["The learned potential PET-MAD, first guess at the structure, which DFT may not use (11 atoms): 11 s on 4 vCPUs (Intel Xeon).", "r²SCAN+rVV10 single point, 4 runs (11 atoms): from 11 s (80 k-points, light settings) to 28 s (72 k-points, spin-polarised, light settings) on 4 vCPUs (Intel Xeon), summing to 81 s.", "r²SCAN+rVV10 single point, 15 runs (spin-polarised): from 5 s (11 atoms, 5×5×5 k-mesh, light settings) to 30 s (11 atoms, 144 k-points, light settings) on 16 vCPUs, summing to 3.9 min.", "r²SCAN+rVV10 relaxation, 5 runs (spin-polarised): from 9 s (22 atoms, 36 k-points, 2 steps) to 61 s (22 atoms, 36 k-points, 7 steps) on 16 vCPUs, summing to 2.1 min.", "r²SCAN+rVV10 single point with band energies, 3 runs (22 atoms, spin-polarised): from 29 s (36 k-points, bands at 10 k-points) to 69 s (72 k-points, bands at 42 k-points) on 16 vCPUs (Intel Xeon), summing to 2.3 min.", "r²SCAN+rVV10+SOC single point with band energies (22 atoms, 36 k-points, bands at 10 k-points): 58 s on 16 vCPUs (Intel Xeon).", "Together these used 2.6 vCPU-hours."]}}